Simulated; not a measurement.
{"series": "Loss of OSiMe3 from Ge(OSiMe3)Z3 as a radical, in the gas", "what_changes": "the ligand Z, which stays", "about": "These values are gathered from the members' own records, and the series may have further members that aren't given here. A pair of members is compared in the methods that have both. The methods disagree on it if two put it in opposite orders, each by more than any stated margin, and it's otherwise too close to tell if one is within that margin. Signs are counted likewise. A percentage is null where the mean size is within the margin. Agreement between methods doesn't show that they're right.", "quantities": [{"quantity": "the reaction's enthalpy at 298 K, in kJ/mol", "methods_and_checks": ["Single points, in Gaussian bases, on PBE0-D3(BJ) structures, with shared vibrational and spin–orbit terms. CCSD(T) is in a triple-zeta basis, with MP2's correction to quadruple zeta. A member may never have been made. The check that follows covers only the members that are marked as within it. On 36 measured main-group bond enthalpies (nearly all to H, halogens or alkyls, and none of them to Ga or In), ωB97M-V is off by a mean of 10 kJ/mol (3.1%), and passes the marks that were set beforehand."], "members": [{"member": "GeH3(OSiMe3) (Z = H)", "ωB97M-V": 426.0, "PBE0-D3(BJ)": 413.4, "r²SCAN-D4": 405.0, "ωB97M(2)": 437.9, "CCSD(T)": 439.0}, {"member": "GeMe3(OSiMe3) (Z = Me)", "ωB97M-V": 462.7, "PBE0-D3(BJ)": 446.9, "r²SCAN-D4": 439.6, "ωB97M(2)": 473.3, "CCSD(T)": 476.3}, {"member": "GeCl3(OSiMe3) (Z = Cl)", "ωB97M-V": 426.2, "PBE0-D3(BJ)": 410.9, "r²SCAN-D4": 401.3, "ωB97M(2)": 442.8, "CCSD(T)": 446.8}, {"member": "Ge(OSiMe3)4 (Z = OSiMe3, trimethylsiloxo)", "ωB97M-V": 466.6, "PBE0-D3(BJ)": 452.7, "r²SCAN-D4": 440.6, "ωB97M(2)": 475.9}], "agreement": {"margin": 4.0, "all methods": {"on_each_member's_sign": {"agree": 4, "disagree": 0}, "on_each_pair's_order": {"agree": 4, "disagree": 0, "too_close_to_tell": 2}}, "PBE0-D3(BJ) against ωB97M-V": {"on_each_member's_sign": {"agree": 4, "disagree": 0}, "on_each_pair's_order": {"agree": 4, "disagree": 0, "too_close_to_tell": 2}, "mean_difference": -14.4, "mean_absolute_difference_as_percent_of_the_mean_size": 3.2, "mean_absolute_difference_in_changes_between_members_as_percent_of_their_mean_size": 6.9}, "r²SCAN-D4 against ωB97M-V": {"on_each_member's_sign": {"agree": 4, "disagree": 0}, "on_each_pair's_order": {"agree": 4, "disagree": 0, "too_close_to_tell": 2}, "mean_difference": -23.7, "mean_absolute_difference_as_percent_of_the_mean_size": 5.3, "mean_absolute_difference_in_changes_between_members_as_percent_of_their_mean_size": 10.6}, "ωB97M(2) against ωB97M-V": {"on_each_member's_sign": {"agree": 4, "disagree": 0}, "on_each_pair's_order": {"agree": 4, "disagree": 0, "too_close_to_tell": 2}, "mean_difference": 12.1, "mean_absolute_difference_as_percent_of_the_mean_size": 2.7, "mean_absolute_difference_in_changes_between_members_as_percent_of_their_mean_size": 14.7}, "CCSD(T) against ωB97M-V": {"on_each_member's_sign": {"agree": 3, "disagree": 0}, "on_each_pair's_order": {"agree": 2, "disagree": 0, "too_close_to_tell": 1}, "mean_difference": 15.7, "mean_absolute_difference_as_percent_of_the_mean_size": 3.6, "mean_absolute_difference_in_changes_between_members_as_percent_of_their_mean_size": 20.7}}}, {"quantity": "the length of the bond that breaks, in Å", "methods_and_checks": ["Relaxed in PBE0-D3(BJ), in the DFT code. On 33 measured gas-phase bond lengths, PBE0-D3(BJ) is off by a mean of 0.009 Å (0.5%), and passes the marks that were set beforehand."], "members": [{"member": "GeH3(OSiMe3) (Z = H)", "PBE0-D3(BJ)": 1.764}, {"member": "GeMe3(OSiMe3) (Z = Me)", "PBE0-D3(BJ)": 1.781}, {"member": "GeCl3(OSiMe3) (Z = Cl)", "PBE0-D3(BJ)": 1.716}, {"member": "Ge(OSiMe3)4 (Z = OSiMe3, trimethylsiloxo)", "PBE0-D3(BJ)": 1.736}]}]}